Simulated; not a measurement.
{"formula": "MoTe2", "space_group": "Cmce", "property": "surface energy and band edges", "of": {"face": "(0 0 1)", "termination": "Te, with Mo at 1.79 Å beneath it as cut", "pattern": "1 of 2 that end so"}, "method": {"name": "r²SCAN+rVV10 on a slab, with HSE06 for the band edges that are marked so", "program": "dft", "known_error": "In our tests on ten faces, ionisation energies were on average 0.4 eV off in HSE06 and 0.8 in r²SCAN, and up to 1.1 and 1.7 too low (MgO), and seven faces' affinities 0.3 and 0.4 eV off on average, and up to 0.9 and 1.2; the surface energy is untested."}, "notes": ["Layers, chains or molecules can stay where the learned potential left them, with forces under the limit, so the outer atoms' moves are unsure.", "The cut breaks no bond between nearest neighbours.", "The slab is bare and stoichiometric. A learned potential (PET-OMat) chose its cut and starting positions, from which r²SCAN+rVV10 relaxed it, with its middle held. A reconstruction may have been missed.", "The values leave out spin–orbit coupling.", "The remaining notes are on the crystal's structure and ground state.", "Without spin–orbit coupling, a narrow gap in r²SCAN+rVV10 of a compound of Sb, Te, Hg or Tl can be too wide as well as too narrow."], "structure": {"cell": {"a": 3.551, "b": 6.132, "c": 28.989}, "sites": [["Mo", "8f", 0, 0.001, 0.125], ["Te", "8f", 0, 0.1674, 0.3132], ["Te", "8f", 0, 0.1673, 0.4368]], "relaxed_in": "r²SCAN+rVV10", "starting_structure": "a calculated one from the Open Quantum Materials Database", "slab": {"atoms": 24, "thickness_A": 58.0, "surface_cell": {"a": 3.55, "b": 3.54, "gamma": 120.1}}}, "values": {"surface_energy_J_per_m2": 0.17, "cleavage_energy_meV_per_A2": 21.6, "ionisation_energy_eV": 5.0, "electron_affinity_eV": 4.01, "ionisation_energy_hse06_eV": 5.15, "electron_affinity_hse06_eV": 3.81, "gap_at_face_eV": 0.99, "tensile_surface_stress_averaged_over_directions_N_per_m": 0.1, "outer_atoms_move_out_from_slab_middle_A": {"Te": 0.0}}, "measured": ["Measured on Te2Mo (P63/mmc): electron affinity 4.14 eV (film, 5.6 nm, UPS valence edge combined with the Tauc gap).", "Measured on MoTe2 (P63/mmc): ionisation energy 4.9 eV ((0001) face, photoemission)."], "ground_state": {"method": "r²SCAN+rVV10", "program": "dft", "energy_above_hull_meV_per_atom": 12, "magnetic_order": "none"}, "notes_on_the_results": {"notes": ["Another cut of this face gives 0.17 J/m².", "The remaining notes are on the crystal's structure and ground state.", "The crystal's relaxation began in space group C222_1 with 12 atoms in the primitive cell, and ended within 0.03 Å of the higher symmetry of space group Cmce.", "The crystal lies 12 meV per atom above another structure of this formula, a measured one (COD 9009147) in space group P6_3/mmc."]}, "run_times": {"this_property": ["The learned potential PET-OMat, first guess at the structure, which DFT may not use (12 atoms): 8 s on 4 vCPUs (AMD EPYC).", "The learned potential PET-OMat, screening and relaxations of candidate slabs (at most 128 atoms, 15 faces): 6.0 min on 16 vCPUs (AMD EPYC).", "r²SCAN+rVV10 relaxation in a fixed cell, 4 runs (25 k-points, cell with vacuum, 2 steps): from 6 s (12 atoms) to 35 s (24 atoms) on 16 vCPUs, summing to 65 s.", "r²SCAN+rVV10 single point, 5 runs (12 atoms): from 8 s (36 k-points) to 12 s (16 k-points, cell with vacuum) on 4 vCPUs (AMD EPYC), summing to 50 s.", "r²SCAN+rVV10 single point, 2 runs (24 atoms, 36 k-points, cell with vacuum): 15 to 16 s each on 16 vCPUs (AMD EPYC).", "r²SCAN+rVV10 single point with band energies, 2 runs (24 atoms, 36 k-points, bands at 43 k-points, cell with vacuum): 38 to 43 s each on 16 vCPUs (AMD EPYC).", "r²SCAN+rVV10 single point with band energies, 2 runs (12 atoms, bands at 1 k-point): 7 s (36 k-points) and 10 s (64 k-points) on 4 vCPUs (AMD EPYC).", "HSE06 single point with band energies (12 atoms, 64 k-points, bands at 5 k-points): 2.1 min on 16 vCPUs (AMD EPYC).", "HSE06 single point, 2 runs (12 atoms, 16 k-points, cell with vacuum): 18 s each on 16 vCPUs (AMD EPYC).", "Together these used 3.2 vCPU-hours.", "These runs were for 2 cuts of its faces together."]}}